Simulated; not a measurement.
{"formula": "Sc4PdTe", "space_group": "Pnma", "property": "relaxed structure and formation energy", "method": {"name": "r²SCAN", "program": "dft", "known_error": "On alloys and other crystals with few anions or none in our tests, it missed measured formation enthalpies by 0.05 eV per atom and volumes by 1.5% on average. Its competing phases and elements may have used any of our builds. Put on one zero, their energies agreed within 0.13 meV per atom in nine of ten, but about one magnetic run in fifty ended in another state."}, "notes": ["A learned potential took the relaxation's first steps, and DFT finished it. No distortion of lower symmetry was looked for, except any that an order of spins or orbitals brings, so the crystal may be unstable against one.", "The values with spin–orbit coupling rest on a further run, with no atom moved and the spins started along c. All the others leave it out.", "The hull is built from a list of measured and predicted phases of these elements, in the same method. Most of those were relaxed by a learned potential and then loosely by DFT, which in a few left the potential's cell as it was.", "In our tests the cohesive energies of 22 transition metals missed by 0.4 eV per atom on average, and a compound carries its elements' errors in proportion.", "The states at the Fermi level are averaged over about 0.1 eV.", "A label such as Sc1 counts that element's sites, in the structure's order.", "The formation energy is relative to hcp Sc (ferromagnetic in r²SCAN, unlike the real metal; the moments lower that metal by about 40 meV per Sc atom), fcc Pd (ferromagnetic in r²SCAN, unlike the real metal; the moments lower that metal by about 10 meV per Pd atom) and trigonal Te.", "Our list of phases has no other structure of this formula, so none was compared.", "r²SCAN can give a metal moments that are too large, or that the real one lacks, and can choose the wrong order."], "caution": "Some of these results are doubtful; see the notes after them.", "values": {"formation_energy_eV_per_atom": -0.775, "energy_above_hull_meV_per_atom": 18, "cohesive_energy_eV_per_atom": 4.52, "band_gap_eV": 0.0, "states_at_fermi_level_per_eV_per_atom": 0.76, "unenhanced_sommerfeld_coefficient_mJ_per_K2_per_mol_of_atoms": 1.8, "density_g_per_cm3": 5.23, "volume_Å3_per_atom": 21.9, "magnetic_order": "antiferromagnetic", "kind_of_order_is_decided_in_this_method": false, "net_moment_μB_per_formula_unit": 0.0, "formation_energy_with_spin_orbit_eV_per_atom": -0.771, "band_gap_with_spin_orbit_eV": 0.0, "states_at_fermi_level_with_spin_orbit_per_eV_per_atom": 0.77, "dimensions_of_bonding": 3, "is_polar": false, "nearest_neighbours_Å": {"Sc–Pd": 2.7, "Sc–Te": 2.96}, "neighbours": {"Sc1": "3 Pd (2 at 2.74 and 1 at 2.84 Å), 1 Te at 2.96 Å and 7 Sc (3 at 3.13, 2 at 3.23 and 2 at 3.37 Å)", "Sc2": "2 Pd at 2.70 Å (89° apart), 2 Te at 3.01 and 3.04 Å and 7 Sc at 3.13 to 3.41 Å", "Sc3": "3 Pd (2 at 2.90 and 1 at 2.97 Å), 2 Te at 3.15 Å and 6 Sc (2 at 3.36, 2 at 3.37 and 2 at 3.39 Å)", "Sc4": "4 Te (2 at 3.00 and 2 at 3.04 Å), 6 Sc (2 at 3.23, 2 at 3.28 and 2 at 3.41 Å) and 1 Pd at 3.31 Å", "Pd": "9 Sc at 2.70 to 3.31 Å", "Te": "9 Sc at 2.96 to 3.15 Å"}, "shortest_distances_of_other_pairs_Å": {"Pd–Pd": 3.78}, "lowest_mixture_of_other_formulas": [{"formula": "Sc2Pd", "space_group": "Fd-3m", "share_of_atoms": 0.5, "formation_energy_eV_per_atom": -0.662, "structure_is_from": "the Materials Project"}, {"formula": "Sc2Te", "space_group": "Pnma", "share_of_atoms": 0.5, "formation_energy_eV_per_atom": -0.924, "structure_is_from": "the Materials Project"}], "energy_above_that_mixture_meV_per_atom": 18}, "structure": {"cell": {"a": 7.706, "b": 3.782, "c": 18.032}, "sites": [["Sc", "4c", -0.0112, 0.25, 0.0688], ["Sc", "4c", 0.3461, 0.25, 0.151], ["Sc", "4c", 0.3716, 0.25, 0.9448], ["Sc", "4c", 0.4705, 0.25, 0.7129], ["Pd", "4c", 0.2571, 0.25, 0.5535], ["Te", "4c", 0.2263, 0.25, 0.3114]], "relaxed_in": "r²SCAN", "before_relaxation": {"source": "a calculated one from the Alexandria database", "space_group": "Pnma", "cell": {"a": 7.718, "b": 3.736, "c": 18.264}, "sites": [["Sc", "4c", 0.005, 0.25, 0.0692], ["Sc", "4c", 0.3597, 0.25, 0.1543], ["Sc", "4c", 0.3602, 0.25, 0.9445], ["Sc", "4c", 0.4576, 0.25, 0.713], ["Pd", "4c", 0.2372, 0.25, 0.5516], ["Te", "4c", 0.239, 0.25, 0.3123]]}}, "notes_on_the_results": {"notes": ["Through its 1 Te, Sc1 shares corners with 8 Sc (Sc–Te–Sc 65 to 141°). Through their 2 Te, Sc2 and Sc3 each share edges with 2 Sc, and corners with 12 Sc (Sc–Te–Sc 66 to 143°). Through its 4 Te, Sc4 shares edges with 8 Sc, and corners with 16 Sc (Sc–Te–Sc 65 to 141°). That count leaves out Pd.", "The relaxed crystal is itself among the listed phases, one from Alexandria.", "The magnetic order is undecided, since the lowest states are too close to rank with confidence."]}, "run_times": {"relaxation_and_ground_state": ["The learned potential PET-MAD, first guess at the structure, which DFT may not use (24 atoms): 18 s on 4 vCPUs (AMD EPYC).", "r²SCAN single point, 10 runs: from 40 s (24 atoms, 64 k-points, light settings) to 6.4 min (24 atoms, 180 k-points, spin-polarised) on 4 vCPUs, summing to 33 min.", "r²SCAN single point (48 atoms, 32 k-points, spin-polarised, light settings): 7 s on one H100 GPU.", "r²SCAN single point, 4 runs (spin-polarised): from 53 s (48 atoms, 30 k-points, light settings) to 2.3 min (24 atoms, 180 k-points) on 16 vCPUs, summing to 5.3 min.", "r²SCAN relaxation (24 atoms, 80 k-points, spin-polarised, 7 steps): 9.2 min on 4 vCPUs (Intel Xeon Platinum 8488C).", "r²SCAN single point with band energies (24 atoms, 180 k-points, bands at 163 k-points, spin-polarised): 95 s on 16 vCPUs (AMD EPYC).", "r²SCAN single point with density of states (24 atoms, 32 k-points, 256-point k-mesh for the density of states, spin-polarised): 3.5 min on 16 vCPUs (Intel Xeon).", "r²SCAN+SOC single point with density of states (24 atoms, 32 k-points, 256-point k-mesh for the density of states): 9 s on one H100 GPU.", "Together these used 5.6 vCPU-hours and 16 s of an H100."]}}